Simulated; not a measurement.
{"formula": "Na3Sm2BiS6", "space_group": "C2/m", "property": "relaxed structure and formation energy", "method": {"name": "r²SCAN", "program": "Our DFT code, and our DFT code for spin–orbit coupling", "known_error": "On compounds of trivalent lanthanides with 4f in the core in our tests, it missed measured volumes by 1.5% and five formation enthalpies by 0.1 eV per atom on average. Its competing phases and elements may have used any of our builds. Put on one zero, their energies agreed within 0.13 meV per atom in nine of ten, but about one magnetic run in fifty ended in another state."}, "notes": ["A learned potential took the relaxation's first steps, and DFT finished it. No distortion of lower symmetry was looked for, except any that an order of spins or orbitals brings, so the crystal may be unstable against one.", "The values with spin–orbit coupling rest on a further run, with no atom moved. All the others leave it out. In our tests on four compounds of Pb, formation energies lay 0.12 eV per atom below measured enthalpies on average without the coupling, and 0.03 below with it.", "The hull is built from a list of measured and predicted phases of these elements, in the same method. Most of those were relaxed by a learned potential and then loosely by DFT, which in a few left the potential's cell as it was.", "A label such as Na1 counts that element's sites, in the structure's order.", "Our list of phases has no other structure of this formula, so none was compared.", "Sm is calculated as trivalent, with its 4f electrons held in the core, so their moment and levels are left out. Its PAW file is pslibrary's, regenerated with an added f projector that was set by agreement with VASP.", "Without spin–orbit coupling, the gap in r²SCAN of a compound of Pb, Bi or Po can be far wider than the real one, as it is in PbTe and Bi₂Te₃.", "With spin–orbit coupling a gap in r²SCAN is usually too narrow, so it needn't be nearer the real one than the gap without."], "structure": {"cell": {"a": 7.035, "b": 12.186, "c": 7.054, "beta": 109.4}, "sites": [["Na", "2a", 0, 0, 0], ["Na", "4g", 0, 0.3365, 0], ["Sm", "4h", 0, 0.167, 0.5], ["Bi", "2d", 0, 0.5, 0.5], ["S", "4i", 0.2423, 0, 0.7341], ["S", "8j", 0.2459, 0.3323, 0.7346]], "relaxed_in": "r²SCAN", "before_relaxation": {"source": "a calculated one from the Alexandria database", "space_group": "C2/m", "cell": {"a": 7.065, "b": 12.242, "c": 7.116, "beta": 109.31}, "sites": [["Na", "2a", 0, 0, 0], ["Na", "4g", 0, 0.3366, 0], ["Sm", "4h", 0, 0.167, 0.5], ["Bi", "2d", 0, 0.5, 0.5], ["S", "4i", 0.2414, 0, 0.7323], ["S", "8j", 0.2456, 0.3321, 0.7329]]}}, "values": {"formation_energy_eV_per_atom": -1.7, "energy_above_hull_meV_per_atom": 0, "band_gap_eV": 2.93, "gap_is_direct": false, "least_direct_gap_eV": 3.19, "density_g_per_cm3": 4.49, "volume_Å3_per_atom": 23.77, "magnetic_order_without_4f_moments": "none", "formation_energy_with_spin_orbit_eV_per_atom": -1.67, "band_gap_with_spin_orbit_eV": 2.61, "least_direct_gap_with_spin_orbit_eV": 2.68, "dimensions_of_bonding": 3, "is_polar": false, "nearest_neighbours_Å": {"Sm–S": 2.81, "Bi–S": 2.83, "Na–S": 2.92}, "neighbours": {"Na1": "6 S (2 at 2.92 and 4 at 2.94 Å) [NaS₆ octahedron]", "Na2": "6 S (2 at 2.92, 2 at 2.94 and 2 at 2.95 Å) [NaS₆ octahedron, angles 87 to 94°]", "Sm": "6 S at 2.81 Å [SmS₆ octahedron]", "Bi": "6 S at 2.83 Å [BiS₆ octahedron]", "S1": "2 Sm at 2.81 Å, 1 Bi at 2.83 Å and 3 Na at 2.92 Å", "S2": "2 Sm at 2.81 Å, 1 Bi at 2.83 Å and 3 Na (2 at 2.94 and 1 at 2.95 Å)"}, "shortest_distances_of_other_pairs_Å": {"Na–Na": 3.99}, "lowest_mixture_of_other_formulas": [{"formula": "NaSmS2", "space_group": "R-3m", "share_of_atoms": 0.667, "formation_energy_eV_per_atom": -2.107, "structure_is_from": "the Materials Project"}, {"formula": "NaBiS2", "space_group": "R-3m", "share_of_atoms": 0.333, "formation_energy_eV_per_atom": -0.878, "structure_is_from": "the Materials Project"}], "energy_above_that_mixture_meV_per_atom": -2}, "notes_on_the_results": {"notes": ["Through its 6 S, each Na shares edges with 6 Na, 4 Sm and 2 Bi, and corners with 4 Sm and 2 Bi. Through its 6 S, Sm shares edges with 6 Na, 3 Sm and 3 Bi, and corners with 6 Na. Through its 6 S, Bi shares edges with 6 Na and 6 Sm, and corners with 6 Na.", "The formation energy is relative to bcc Na, rhombohedral Sm (with weak antiferromagnetic 5d moments in r²SCAN; another order or stacking of that metal may lie slightly lower), rhombohedral Bi and orthorhombic S₈.", "Formation energies here have false steps from one lanthanide to the next. The energy above the hull mostly cancels these steps. These calculations overstate the lanthanides' contraction. In our r²SCAN tests against measured cells, insulators' volumes were typically 2% too large with Pr or Nd and 1 to 2% too small with Dy to Tm, against 0.5% too large with Y, La or Lu. Sm's empty 4f level may really lie below the conduction band, and narrow the gap.", "No moments survive from a start with parallel spins.", "The band gap is indirect, from a point near k = (0.24, 0.08, 0.25) to the zone-boundary point k = (0, 1, 0). The least direct gap lies at a point near k = (0, 0.85, 0). Here k is in the reciprocal axes of the conventional cell.", "The earlier builds can't add it with PAW files that hold 4f electrons in the core. The two runs' gaps are 2.62 eV with the coupling and 2.94 eV without it, and the gap that is given adds that change to the ground state's own."]}, "run_times": {"relaxation_and_ground_state": ["The learned potential PET-OMat, first guess at the structure, which DFT may not use (12 atoms): 6 s on 4 vCPUs (Intel Xeon).", "Our DFT code, r²SCAN single point, 2 runs (12 atoms): 13 s (135 k-points) and 24 s (36 k-points, spin-polarised) on 4 vCPUs (Intel Xeon).", "Our DFT code, r²SCAN relaxation (12 atoms, 36 k-points, 5 steps): 31 s on 4 vCPUs (Intel Xeon).", "Our DFT code, r²SCAN single point with band energies (12 atoms, 36 k-points, bands at 66 k-points): 10 s on 16 vCPUs (Intel Xeon).", "Our DFT code, r²SCAN single point with band energies, 2 runs (12 atoms, 36 k-points): 8 s (bands at 23 k-points) and 14 s (bands at 36 k-points) on 4 vCPUs (Intel Xeon).", "Our DFT code, r²SCAN single point with band energies (12 atoms, 3×3×3 k-mesh, bands at 13 k-points): 16 s on 4 vCPUs (Intel Xeon).", "Our DFT code, r²SCAN+SOC single point with band energies (12 atoms, 3×3×3 k-mesh, bands at 13 k-points, with a search for the band edges over many further k-points): 3.0 min on 4 vCPUs (Intel Xeon).", "Together these used 22 vCPU-minutes."]}}